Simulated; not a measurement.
{"formula": "BaLa2In3", "space_group": "P4/mmm", "property": "plasma frequency and Fermi velocity", "method": {"name": "r²SCAN", "program": "The DFT code and BoltzTraP2 26.3.1", "known_error": "In our tests on 28 metals, its plasma frequencies missed the measured ones by 13% in the median and were mostly too high, most of all in the magnets Fe and FeSn, at 1.7 and 2.6 times the measured."}, "notes": ["BoltzTraP2 interpolated the bands from 270 irreducible k-points. The sums over the Fermi surface are at 300 K, without spin–orbit coupling. The plasma frequency is Drude's, unscreened. All electrons are taken to have one mean free path λ, which isn't calculated. Correlations that make electrons heavier are left out."], "values": {"plasma_frequency_eV": 3.35, "rms_fermi_velocity_1e5_m_per_s": 4.3, "resistivity_times_mean_free_path_1e-16_ohm_m2": 26.0, "lowest_plasma_frequency_eV": 2.78, "highest_plasma_frequency_eV": 3.61, "resistivity_times_mean_free_path_along_best_axis_1e-16_ohm_m2": 20.8, "resistivity_times_mean_free_path_along_worst_axis_1e-16_ohm_m2": 50.9}, "structure": {"cell": {"a": 4.057, "c": 12.182}, "sites": [["Ba", "1a", 0, 0, 0], ["La", "2g", 0, 0, 0.3403], ["In", "1d", 0.5, 0.5, 0.5], ["In", "2h", 0.5, 0.5, 0.1928]], "relaxed_in": "r²SCAN", "starting_structure": "a calculated one from the Alexandria database"}, "ground_state": {"method": "r²SCAN", "program": "dft", "energy_above_hull_meV_per_atom": 38, "magnetic_order": "none"}, "notes_on_the_results": {"notes": ["The plasma frequency is 3.61 eV in the ab plane and 2.78 along c, with a root mean square of 3.35. On their own k-mesh, these sums have 0.78 states per eV and atom at the Fermi level.", "The resistivity times λ is 20.8 × 10⁻¹⁶ Ω m² in the ab plane and 50.9 along c, with a harmonic mean of 26.0."]}, "run_times": {"this_property": ["r²SCAN single point with band energies, 2 runs (6 atoms, 256 k-points): 15 s (bands at 50 k-points) and 20 s (bands at 112 k-points) on 4 vCPUs (AMD EPYC).", "r²SCAN single point with band energies, 3 runs (6 atoms, 256 k-points): from 10 s (bands at 270 k-points) to 15 s (bands at 320 k-points) on 16 vCPUs (AMD EPYC), summing to 40 s.", "BoltzTraP2, band interpolation and Boltzmann transport, 3 runs (6 atoms, 7 bands): from 9 s (270 irreducible k-points) to 12 s (112 irreducible k-points) on 4 vCPUs (AMD EPYC), summing to 31 s.", "Together these used 15 vCPU-minutes."]}}